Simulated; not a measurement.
{"formula": "LuMg3Rh4", "space_group": "R-3m", "property": "relaxed structure and formation energy", "method": {"name": "r²SCAN", "program": "dft", "known_error": "On alloys and other crystals with few anions or none in our tests, it missed measured formation enthalpies by 0.05 eV per atom and volumes by 1.5% on average. Its competing phases and elements may have used any of our builds. Put on one zero, their energies agreed within 0.13 meV per atom in nine of ten, but about one magnetic run in fifty ended in another state."}, "notes": ["A learned potential took the relaxation's first steps, and DFT finished it. No distortion of lower symmetry was looked for, except any that an order of spins or orbitals brings, so the crystal may be unstable against one.", "The hull is built from a list of measured and predicted phases of these elements, in the same method. Most of those were relaxed by a learned potential and then loosely by DFT, which in a few left the potential's cell as it was.", "In our tests the cohesive energies of 22 transition metals missed by 0.4 eV per atom on average, and a compound carries its elements' errors in proportion.", "The states at the Fermi level are averaged over about 0.1 eV.", "A label such as Mg1 counts that element's sites, in the structure's order.", "The formation energy is relative to hcp Lu (ferromagnetic in r²SCAN, unlike the real metal; the moments lower that metal by about 25 meV per Lu atom), hcp Mg and fcc Rh.", "Our list of phases has no other structure of this formula, so none was compared."], "values": {"formation_energy_eV_per_atom": -0.64, "energy_above_hull_meV_per_atom": 0, "cohesive_energy_eV_per_atom": 4.54, "band_gap_eV": 0.0, "states_at_fermi_level_per_eV_per_atom": 0.46, "unenhanced_sommerfeld_coefficient_mJ_per_K2_per_mol_of_atoms": 1.08, "density_g_per_cm3": 8.71, "volume_Å3_per_atom": 15.71, "magnetic_order": "none", "dimensions_of_bonding": 3, "is_polar": false, "nearest_neighbours_Å": {"Mg–Rh": 2.64, "Lu–Rh": 2.75}, "neighbours": {"Lu": "8 Rh (6 at 2.75 and 2 at 2.76 Å) and 6 Mg at 3.20 Å", "Mg1": "8 Rh (2 at 2.69 and 6 at 2.72 Å) and 6 Mg at 3.12 Å", "Mg2": "8 Rh at 2.64 to 2.85 Å, 3 Mg at 3.12 Å and 3 Lu at 3.20 Å", "Rh1": "7 Mg (1 at 2.64 and 6 at 2.72 Å), 1 Lu at 2.76 Å and 6 Rh (3 at 3.13 and 3 at 3.15 Å)", "Rh2": "5 Mg (1 at 2.69, 3 at 2.74 and 1 at 2.85 Å), 3 Lu at 2.75 Å and 6 Rh (3 at 3.15 and 3 at 3.20 Å)"}, "lowest_mixture_of_other_formulas": [{"formula": "LuMg2Rh3", "space_group": "P-3m1", "share_of_atoms": 0.75, "formation_energy_eV_per_atom": -0.697, "structure_is_by_analogy": true}, {"formula": "MgRh", "space_group": "Pm-3m", "share_of_atoms": 0.25, "formation_energy_eV_per_atom": -0.467, "structure_is_from": "the Materials Project"}], "energy_above_that_mixture_meV_per_atom": 0}, "structure": {"cell": {"a": 4.461, "c": 21.883}, "sites": [["Lu", "3a", 0, 0, 0], ["Mg", "3b", 0, 0, 0.5], ["Mg", "6c", 0, 0, 0.2468], ["Rh", "6c", 0, 0, 0.1261], ["Rh", "6c", 0, 0, 0.3769]], "relaxed_in": "r²SCAN", "before_relaxation": {"source": "a guess, made by putting other elements into another crystal's structure, and relaxing or resizing it with learned potentials", "space_group": "R-3m", "cell": {"a": 4.454, "c": 21.86}, "sites": [["Lu", "3a", 0, 0, 0], ["Mg", "3b", 0, 0, 0.5], ["Mg", "6c", 0, 0, 0.2463], ["Rh", "6c", 0, 0, 0.1257], ["Rh", "6c", 0, 0, 0.3766]]}}, "notes_on_the_results": {"notes": ["The relaxed crystal is itself among the listed phases, one built by analogy with a form of Mg₃Rh₄Bi.", "No lower state came from starting with parallel or opposed spins."]}, "run_times": {"relaxation_and_ground_state": ["The learned potential PET-MAD, first guess at the structure, which DFT may not use (8 atoms): 13 s on 4 vCPUs (Intel Xeon).", "r²SCAN single point, 11 runs: from 5 s (8 atoms, 256 k-points, light settings) to 29 s (8 atoms, 864 k-points) on 4 vCPUs (Intel Xeon), summing to 3.0 min.", "r²SCAN relaxation (8 atoms, 338 k-points, 4 steps): 23 s on 4 vCPUs (Intel Xeon).", "r²SCAN single point with band energies (8 atoms, 392 k-points, bands at 180 k-points): 38 s on 4 vCPUs (Intel Xeon).", "Together these used 17 vCPU-minutes."]}}